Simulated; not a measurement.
{"formula": "YB3O6", "space_group": "Pca2_1", "property": "spin–orbit splittings at the band edges", "method": {"name": "r²SCAN with spin–orbit coupling", "program": "dft", "known_error": "In our tests on 11 semiconductors with no atom heavier than tellurium, r²SCAN's split-off energies were typically 5% under the measured ones (in Carrier and Wei, arXiv:cond-mat/0403409), while its gaps are usually too narrow, and its spin splittings have had only one test against measurement (Sakano et al., arXiv:1205.3005)."}, "notes": ["The bands, and so the gap, were made self-consistent with spin–orbit coupling, with no atom moved.", "Coordinates of k are in the reciprocal axes of the conventional cell.", "The remaining notes are on the crystal's structure and ground state.", "The gap in r²SCAN is typically 20 to 30% too narrow, by our tests."], "values": {"r²SCAN_gap_without_the_coupling_eV": 5.97, "r²SCAN_gap_with_the_coupling_eV": 5.97, "valence_top_at": "zone-boundary point k = (0.5, 0.5, 0)", "conduction_bottom_at": "Γ", "valence_spin_splitting_meV": 0, "valence_spin_splitting_coefficient_α_eV_Å": "under 0.05", "conduction_spin_splitting_meV": 0, "conduction_spin_splitting_coefficient_α_eV_Å": "under 0.05"}, "structure": {"cell": {"a": 18.208, "b": 4.387, "c": 4.231}, "sites": [["Y", "4a", 0.1646, 0.1899, 0], ["B", "4a", 0.0014, 0.8239, 0.0903], ["B", "4a", 0.074, 0.6722, 0.5634], ["B", "4a", 0.2126, 0.6505, 0.5191], ["O", "4a", 0.0152, 0.8651, 0.7316], ["O", "4a", 0.0629, 0.3557, 0.651], ["O", "4a", 0.069, 0.7278, 0.2263], ["O", "4a", 0.1458, 0.771, 0.6703], ["O", "4a", 0.2093, 0.3216, 0.5137], ["O", "4a", 0.2224, 0.7623, 0.1973]], "relaxed_in": "r²SCAN", "starting_structure": "a calculated one from the Alexandria database"}, "ground_state": {"method": "r²SCAN", "program": "dft", "energy_above_hull_meV_per_atom": 18, "magnetic_order": "none"}, "notes_on_the_results": {"notes": ["Without the coupling, neither edge is a threefold level that lies clear of the other bands, so no split-off energy is given.", "Spins at the valence edge: the band's two branches lie within 1 meV of each other. Near the zone-boundary point k = (0.5, 0.5, 0) they have no splitting that is linear in k, or one with a coefficient under 0.05 eV Å. The fit gives about 0.010, which is too small to be resolved here.", "Spins at the conduction edge: the band's two branches lie within 1 meV of each other. Near Γ they have no splitting that is linear in k, or one with a coefficient under 0.05 eV Å. The fit gives about 0.022, which is too small to be resolved here.", "The remaining notes are on the crystal's structure and ground state.", "The crystal lies 18 meV per atom above another structure of this formula, one built by analogy in space group Pbcn."]}, "run_times": {"this_property": ["r²SCAN+SOC single point with band energies (40 atoms, 30 k-points, with a search for the band edges over many further k-points): 1.8 min on 16 vCPUs (AMD EPYC)."]}}